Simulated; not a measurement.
{"formula": "RuGe", "space_group": "P2_13", "property": "surface energy and band edges", "of": {"face": "(1 0 0)", "termination": "Ru, with Ge at 0.18 Å beneath it as cut"}, "method": {"name": "r²SCAN on a slab, with HSE06 for the band edges that are marked so", "program": "dft", "known_error": "In our tests on ten faces, ionisation energies were on average 0.4 eV off in HSE06 and 0.8 in r²SCAN, and up to 1.1 and 1.7 too low (MgO), and seven faces' affinities 0.3 and 0.4 eV off on average, and up to 0.9 and 1.2; the surface energy is untested."}, "notes": ["The band edges given are the crystal's own.", "The surface stress is rough: in our test on one face of a metal, it went from 0.8 to 1.9 N/m with the mesh and the thickness.", "The cut breaks 25.5 Ru–Ge (2.45 to 2.80 Å) and 17.0 Ru–Ru (2.97 Å) bonds per nm², for the two new faces together.", "The slab is bare and stoichiometric. A learned potential (PET-OMat) chose its cut and starting positions, from which r²SCAN relaxed it, with its middle held. A reconstruction may have been missed.", "The remaining notes are on the crystal's structure and ground state.", "In an intermetallic compound, boride, carbide or silicide of a transition metal, the gap in r²SCAN can be too wide as well as too narrow."], "caution": "Some of these results are doubtful; see the notes after them.", "values": {"surface_energy_J_per_m2": 1.78, "ionisation_energy_eV": 4.66, "electron_affinity_eV": 4.48, "ionisation_energy_hse06_eV": 4.59, "electron_affinity_hse06_eV": 3.97, "work_function_eV": 4.6, "gap_at_face_eV": 0.0, "tensile_surface_stress_averaged_over_directions_N_per_m": 3.2, "outer_atoms_move_out_from_slab_middle_A": {"Ru": -0.29}}, "structure": {"cell": {"a": 4.854}, "sites": [["Ru", "4a", 0.3727, 0.3727, 0.3727], ["Ge", "4a", 0.6639, 0.6639, 0.6639]], "relaxed_in": "r²SCAN", "starting_structure": "a calculated one from the Materials Project", "slab": {"atoms": 40, "thickness_A": 24.3, "surface_cell": {"a": 4.85, "b": 4.85, "gamma": 90.0}}}, "ground_state": {"method": "r²SCAN", "program": "dft", "energy_above_hull_meV_per_atom": 7, "magnetic_order": "none"}, "notes_on_the_results": {"notes": ["The face has states of its own at the Fermi level. Moments or a larger reconstruction could open a gap and lower the energy.", "The band edges in HSE06 rest on its gap for the crystal, of 0.61 eV. In our tests on eight semiconductors of Ru or Ir, HSE06's gaps were 0.3 eV wider than measured on average, and r²SCAN's were the nearer in six.", "HSE06 was run on a mesh that is coarse for a slab with no gap, so its band edges are less sure.", "The remaining notes are on the crystal's structure and ground state.", "Learned potentials relaxed some other structures of this formula and put them higher, and DFT didn't calculate them, so one may still be lower."]}, "run_times": {"this_property": ["The learned potential PET-OMat, first guess at the structure, which DFT may not use (8 atoms): 14 s on 4 vCPUs (AMD EPYC).", "The learned potential PET-OMat, screening and relaxations of candidate slabs, 3 runs (at most 128 atoms): from 31 s (1 face) to 2.1 min (8 faces) on 16 vCPUs (AMD EPYC), summing to 3.6 min.", "r²SCAN relaxation in a fixed cell, 12 runs (cell with vacuum): from 42 s (32 atoms, 16 k-points, 4 steps) to 25 min (40 atoms, 48 k-points, 9 steps) on 16 vCPUs, summing to 50 min.", "r²SCAN single point, 12 runs (cell with vacuum): from 24 s (32 atoms, 64 k-points) to 6.7 min (40 atoms, 144 k-points) on 16 vCPUs (AMD EPYC), summing to 18 min.", "r²SCAN single point, 8 runs: from 59 s (24 atoms, 15 k-points, cell with vacuum) to 3.8 min (8 atoms, 1,824 k-points) on 4 vCPUs (AMD EPYC), summing to 14 min.", "HSE06 single point with band energies, 4 runs (8 atoms, 128 k-points): from 23 s (bands at 2 k-points) to 2.1 min (bands at 15 k-points) on 16 vCPUs, summing to 5.9 min.", "r²SCAN single point with band energies, 2 runs (8 atoms, bands at 1 k-point): 3 s (128 k-points) and 15 s (250 k-points) on 4 vCPUs (AMD EPYC).", "r²SCAN single point with band energies, 2 runs (48 atoms, 64 k-points, bands at 8 k-points, cell with vacuum): 1.7 to 4.9 min each on 16 vCPUs (AMD EPYC).", "HSE06 single point, 4 runs (cell with vacuum): from 11 min (24 atoms, 15 k-points) to 17 min (32 atoms, 9 k-points) on 16 vCPUs, summing to 54 min.", "Together these used 38 vCPU-hours.", "These runs were for 4 cuts of its faces together."]}}